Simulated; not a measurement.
{"formula": "C10H8CoN14", "space_group": "C2/c", "property": "band gap and magnetic moments under pressure", "method": {"name": "r²SCAN+rVV10, from cells of slightly less and more volume with the shape and atoms relaxed, at 0 K", "program": "dft", "known_error": "In our tests of r²SCAN on nine mostly stiff crystals without moments, the gap's dE/d ln V was on average 1.0 eV from the measured one and its dE/dP 7 meV per GPa, though a soft crystal's error per GPa can be many times that, and those tests say nothing of a magnet's slopes."}, "notes": ["Its molecules, chains or layers are only weakly bound to one another, so the modulus, and any slope per GPa, is rough.", "The remaining notes are on the crystal's structure and ground state.", "Without a U, the gap in r²SCAN+rVV10 of a compound with moments on an open d shell can be several times too narrow.", "r²SCAN+rVV10 can choose the wrong magnetic order, or give one to a crystal that really has none."], "caution": "Some of these results are doubtful; see the notes after them.", "structure": {"cell": {"a": 14.563, "b": 8.767, "c": 13.333, "beta": 119.99}, "sites": [["Co", "4c", 0.25, 0.25, 0], ["C", "8f", 0.0297, 0.1154, 0.8939], ["C", "8f", 0.0483, 0.0025, 0.6522], ["C", "8f", 0.0811, 0.1749, 0.4116], ["C", "8f", 0.1307, 0.4212, 0.7561], ["C", "8f", 0.1385, 0.4377, 0.1167], ["N", "8f", 0.0242, 0.143, 0.1448], ["N", "8f", 0.087, 0.4847, 0.6552], ["N", "8f", 0.1101, 0.3207, 0.425], ["N", "8f", 0.1312, 0.076, 0.9446], ["N", "8f", 0.1594, 0.0685, 0.4553], ["N", "8f", 0.1587, 0.3575, 0.8435], ["N", "8f", 0.1754, 0.3667, 0.0719], ["H", "8f", 0.0129, 0.2359, 0.8905], ["H", "8f", 0.0526, 0.401, 0.3945], ["H", "8f", 0.132, 0.033, 0.6972], ["H", "8f", 0.1875, 0.3542, 0.4655]], "relaxed_in": "r²SCAN+rVV10", "starting_structure": "a measured one from the Crystallography Open Database"}, "values": {"gap_slope_with_pressure_meV_per_GPa": -47.0, "gap_slope_with_log_volume_eV": 0.99, "least_direct_gap_slope_with_log_volume_eV": 0.87, "log_moment_slope_with_log_volume": -0.02, "hydrostatic_bulk_modulus_GPa": 21.0}, "ground_state": {"method": "r²SCAN+rVV10", "program": "dft", "energy_above_hull_meV_per_atom": 269, "band_gap_eV": 1.53, "magnetic_order": "antiferromagnetic", "kind_of_order_is_decided_in_this_method": false}, "notes_on_the_results": {"notes": ["With 2% less and more volume (steps of 0.02 in ln V), and the shape and atoms relaxed, in the same magnetic order, the pressure changes by +0.45 and −0.40 GPa, which is a bulk modulus of 21.0 GPa. Each 1% of volume changes a by 0.55%, b by 0.09% and c by 0.20%, and the angles too.", "The r²SCAN+rVV10 gap changes by −21 meV when squeezed and by +18 meV when stretched, so dE/d ln V is 0.99 eV and dE/dP is −47.0 meV per GPa.", "The least direct gap changes by −19 meV when squeezed and by +16 meV when stretched, so its dE/d ln V is 0.87 eV and its dE/dP is −41.5 meV per GPa.", "The integral of the spin density's size, which is 0.10 μB per atom, changes by +0.03% when squeezed and by −0.06% when stretched, so d ln m/d ln V is −0.02.", "A slope of under 1 eV in the volume is within the method's error, so even its sign is unsure.", "The remaining notes are on the crystal's structure and ground state.", "The magnetic order is undecided, since the lowest states are too close to rank with confidence.", "The gap depends on the order: in r²SCAN+rVV10 and on the same k-points, another state, with a net moment of 3.0 μB per formula unit, has a gap that is 0.28 eV narrower."]}, "run_times": {"this_property": ["r²SCAN+rVV10 relaxation in a fixed cell, 9 runs (66 atoms, 63 k-points, spin-polarised): from 1.9 min (2 steps) to 8.9 min (10 steps) on 16 vCPUs, summing to 48 min.", "r²SCAN+rVV10 single point with band energies, 3 runs (66 atoms, 63 k-points, spin-polarised): from 80 s to 2.8 min (both of those: bands at 42 k-points) on 16 vCPUs, summing to 5.8 min.", "Together these used 14 vCPU-hours."]}}